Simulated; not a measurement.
{"formula": "CsRbThCl6", "space_group": "P-31c", "property": "orbital make-up of the electronic states", "method": {"name": "r²SCAN+rVV10, with Löwdin's projections of the states", "program": "our DFT code", "known_error": "In our tests on 61 crystals, our DFT code and VASP agreed within 0.05 eV on a centre and 1 point on a share nine times in ten, but another choice of orbitals often changes a share by 10 to 60% of itself, and typically moves a centre by 0.1 eV, or by 0.3 for an early metal's d and 0.7 for a metal's p."}, "notes": ["Our DFT code projects the states on free atoms' orbitals, made orthogonal by Löwdin's method, and our own script averages over energy, so counts and shares are approximate.", "A shell's centre is the mean energy of the middle 80% of its filled states, over all its element's atoms, and its marks are the means around their 10% and 90% points. Its count includes its share of the bonds, so a formally empty shell has one too.", "Energies are from the valence-band top, and states are counted down to −12 eV, or −17 for Cs 5p, Rb 4p, Th 6d and Cl 3p. A shell may have gaps between its marks, so its centre is a mean and needn't be a level. Weight in a distant band can pull a mark far out, and the centre too.", "The shares of the highest filled and the lowest empty state are means over any states that are degenerate with them. Those within 0.3 eV can differ, since a flatter band nearby can outweigh that state.", "In reality the 5f states of Th are much changed by spin–orbit coupling and by correlation, which are left out, so their figures are only a rough guide.", "The rest of the states lies in shells that aren't named, such as most elements' outer s, or in no orbital, as between the atoms. Most metals' empty p shells aren't projected on, so their neighbours' counts and shares take in part of that weight.", "The empty d shell of Cs isn't projected on, so the other atoms' shares take in part of that weight.", "The d shell of Th is wide enough to take in part of the neighbours' states, so its weight in the filled states can be too high.", "The f shell of Th is empty in the free atom, so its count is mixed in from other states, and its weight in the filled states depends much on the projection.", "r²SCAN puts the empty f levels of Th too low, so their share of the lowest empty states can be too high.", "These states are calculated without spin–orbit coupling, which would split Cs 5p, Rb 4p, Th 5f and Th 6d.", "The remaining notes are on the crystal's structure and ground state.", "The gap of a halide in r²SCAN+rVV10 is typically 25 to 35% too narrow, by our tests."], "values": {"filled_shells": {"Cs 5p": {"electrons_per_atom": 6.0, "centre_eV": -5.62, "lower_mark_eV": -5.7, "upper_mark_eV": -5.4}, "Rb 4p": {"electrons_per_atom": 6.0, "centre_eV": -8.2, "lower_mark_eV": -8.2, "upper_mark_eV": -8.2}, "Th 6d": {"electrons_per_atom": 2.0, "centre_eV": null, "lower_mark_eV": null, "upper_mark_eV": -1.2}, "Th 5f": {"electrons_per_atom": 0.6, "centre_eV": -0.59, "lower_mark_eV": -0.8, "upper_mark_eV": -0.3}, "Cl 3p": {"electrons_per_atom": 5.5, "centre_eV": -0.81, "lower_mark_eV": -1.8, "upper_mark_eV": -0.2}}, "shares_within_0.3_eV_of_the_valence_band_top_percent": {"Cl 3p": 98, "the rest": 1}, "shares_within_0.3_eV_of_the_conduction_band_bottom_percent": {"Th 5f": 95, "Cl 3p": 2, "the rest": 2}, "shares_of_the_highest_filled_state_percent": {"Cl 3p": 99, "Th 5f": 1, "the rest": 1}, "shares_of_the_lowest_empty_state_percent": {"Th 5f": 97, "the rest": 3}}, "structure": {"cell": {"a": 8.142, "c": 12.237}, "sites": [["Cs", "2b", 0, 0, 0], ["Rb", "2c", "1/3", "2/3", 0.25], ["Th", "2d", "2/3", "1/3", 0.25], ["Cl", "12i", 0.0539, 0.3991, 0.6266]], "relaxed_in": "r²SCAN+rVV10", "starting_structure": "a calculated one from the Alexandria database"}, "ground_state": {"method": "r²SCAN+rVV10", "program": "our DFT code", "energy_above_hull_meV_per_atom": 87, "magnetic_order": "none"}, "notes_on_the_results": {"notes": ["Part of Th 6d lies far down, among the s bands, which pull its lower mark down to −13.1 eV, and can pull its centre too, which comes out at −3.31 eV, so neither is given as a value.", "The highest energy at which Cs 5p holds most of the states is −5.58 eV, and the next band begins 3.65 eV above that. The highest energy at which Rb 4p holds most of the states is −8.18 eV, and the next band begins 2.50 eV above that."]}, "run_times": {"this_property": ["Our DFT code, r²SCAN+rVV10 single point with density of states (18 atoms, 48 k-points, 320-point k-mesh for the density of states): 32 s on 16 vCPUs (Intel Xeon)."]}}